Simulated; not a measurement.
{"formula": "C2H4N4S", "space_group": "P2_1/c", "property": "band gap under pressure", "method": {"name": "r²SCAN+rVV10, from cells of slightly less and more volume with the shape and atoms relaxed, at 0 K", "program": "dft", "known_error": "In our tests of r²SCAN on nine mostly stiff crystals without moments, the gap's dE/d ln V was on average 1.0 eV from the measured one and its dE/dP 7 meV per GPa, though a soft crystal's error per GPa can be many times that."}, "notes": ["The remaining notes are on the crystal's structure and ground state.", "In a crystal of molecules, the gap in r²SCAN+rVV10 was typically 35 to 45% narrower than by G₀W₀ in our tests."], "caution": "Some of these results are doubtful; see the notes after them.", "structure": {"cell": {"a": 3.799, "b": 10.666, "c": 11.152, "beta": 107.19}, "sites": [["C", "4e", 0.0164, 0.1256, 0.3539], ["C", "4e", 0.3164, 0.5106, 0.3014], ["H", "4e", 0.193, 0.1047, 0.5437], ["H", "4e", 0.339, 0.2426, 0.4856], ["H", "4e", 0.3521, 0.6357, 0.7037], ["H", "4e", 0.347, 0.5881, 0.5549], ["N", "4e", 0.1753, 0.5204, 0.174], ["N", "4e", 0.1812, 0.1645, 0.4705], ["N", "4e", 0.2473, 0.599, 0.3743], ["N", "4e", 0.4856, 0.593, 0.6486], ["S", "4e", 0.0169, 0.2073, 0.2179]], "relaxed_in": "r²SCAN+rVV10", "starting_structure": "a measured one from the Crystallography Open Database"}, "values": {"gap_slope_with_pressure_meV_per_GPa": null, "gap_slope_with_log_volume_eV": null, "least_direct_gap_slope_with_log_volume_eV": null, "hydrostatic_bulk_modulus_GPa": null}, "ground_state": {"method": "r²SCAN+rVV10", "program": "dft", "energy_above_hull_meV_per_atom": 84, "band_gap_eV": 3.59, "magnetic_order": "none"}, "notes_on_the_results": {"notes": ["Under pressure the cell's shape doesn't follow smoothly, so the numbers that follow may be far off, and don't count as results. With 2% less and more volume (steps of 0.02 in ln V), and the shape and atoms relaxed, the pressure changes by +0.36 and −0.31 GPa, which is a bulk modulus of 16.7 GPa. Each 1% of volume changes a by 0.67%, b by 0.18% and c by 0.07%, and the angles too. The r²SCAN+rVV10 gap changes by −7 meV when squeezed and by +8 meV when stretched, so dE/d ln V is 0.38 eV and dE/dP is −22.8 meV per GPa. The least direct gap changes by −8 meV when squeezed and by +8 meV when stretched, so its dE/d ln V is 0.41 eV and its dE/dP is −24.5 meV per GPa."]}, "run_times": {"this_property": ["r²SCAN+rVV10 relaxation in a fixed cell, 9 runs (44 atoms, 90 k-points): from 16 s (2 steps) to 63 s (8 steps) on 16 vCPUs (Intel Xeon), summing to 6.0 min.", "r²SCAN+rVV10 single point with band energies, 3 runs (44 atoms, 24 k-points, bands at 40 k-points): 18 to 28 s each on 16 vCPUs (Intel Xeon), summing to 64 s.", "Together these used 1.9 vCPU-hours."]}}